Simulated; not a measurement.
{"formula": "BaSe2", "space_group": "C2/c", "property": "point defect", "of": {"defect": "As on Se's site"}, "method": {"name": "DD-RSH-CAM supercell at one k-point, with the atoms held where r²SCAN+rVV10 left them after a search in PBEsol, and corrected for its size", "program": "VASP 6.6.1, with our DFT code for the band gap and the permittivities, and pydefect 0.10.1 for the correction", "known_error": "Four deep acceptors' levels were 0.4 to 1.2 eV deeper than measured."}, "notes": ["Charges from +1 to −1 were calculated, in a supercell of 48 atoms whose images lie 9.9 Å apart. There, at one mean-value k-point, away from Γ, VASP relaxed ten defect structures with PBEsol, and then, with r²SCAN+rVV10, the best at each charge that the defect held. A relaxation stops, often at its first step in the second functional, once it is predicted to gain under 4 meV more in the first or 8 meV in the second, and that gain is counted. One that runs out of steps may have up to 50 meV left. The size correction (after Kumagai and Oba) uses a static permittivity of 8.4 to 13.5 by axis.", "Only the nearest neighbours are listed, so longer bonds may be left out."], "caution": "Some of these results are doubtful; see the notes after them.", "structure": {"cell": {"a": 9.775, "b": 4.915, "c": 9.314, "beta": 117.87}, "sites": [["Ba", "4e", 0, 0.1279, 0.25], ["Se", "8f", 0.1567, 0.3711, 0.0271]], "relaxed_in": "r²SCAN+rVV10", "starting_structure": "a measured one from the Crystallography Open Database"}, "values": {"host_band_gap_eV": 2.0, "stable_charges": [1, 0, -1], "transition_levels": [{"charges": "+1/0", "above_valence_band_eV": 0.48, "below_conduction_band_eV": 1.52}, {"charges": "0/-1", "above_valence_band_eV": 1.48, "below_conduction_band_eV": 0.52}]}, "ground_state": {"method": "r²SCAN+rVV10", "program": "our DFT code", "energy_above_hull_meV_per_atom": 11, "magnetic_order": "none"}, "notes_on_the_results": {"notes": ["VASP then ran DD-RSH-CAM on three of the defect's structures and on the perfect cell, with the atoms held. Those are the states that were stable in r²SCAN or might become so, and the hybrid hasn't tested any other charge. The valence-band top is the perfect cell's highest level, moved by r²SCAN's step from its k-point to the true top, and the gap of 2.0 eV is DD-RSH-CAM's by our DFT code. DD-RSH-CAM's share of exact exchange falls from 100% at short range to 15% at long range, which is the inverse of the crystal's electronic permittivity, and is half way between at 0.4 Å.", "As the Fermi level rises through the gap, the defect's charge goes from +1 to 0, then −1. (+1/0) lies 0.48 eV above the valence-band top and 1.52 eV below the conduction-band bottom. (0/−1) lies 1.48 eV above the valence-band top and 0.52 eV below the conduction-band bottom.", "Counting from the valence-band top, the study from r²SCAN+rVV10's energies, in HSE06's gap of 1.6 eV, has (+1/0) at 0.28 eV; (0/−1) at 1.15 eV. That puts (+1/0) 1.36 eV and (0/−1) 0.49 eV below HSE06's conduction-band bottom.", "At a charge of −1, it has 2 Se at 2.44 to 2.47 Å, where Se had 1 Se at 2.42 Å, and lies 0.8 Å off the site, and one Se atom has moved 1.0 Å towards the defect's site. At a charge of 0, with one unpaired electron and 59% of the atoms' spin on one As, it has 2 Se at 2.37 Å, where Se had 1 Se at 2.42 Å, and lies 0.9 Å off the site, and one Se atom has moved 1.1 Å towards the defect's site. At a charge of +1, it has 2 Se at 2.36 Å, where Se had 1 Se at 2.42 Å, and lies 1.3 Å off the site, and one Se atom has moved 1.2 Å towards the defect's site.", "At a charge of +1, DD-RSH-CAM leaves a force of 0.9 eV/Å, net of any in the perfect cell, on an atom, so that state might gain up to some tenths of an eV by relaxing.", "The remaining notes are on the crystal's structure and ground state.", "At its size, the gap in r²SCAN+rVV10 is typically 20 to 40% too narrow, by our tests, and can be under half the real one."]}, "run_times": {"this_property": ["Our DFT code, r²SCAN DFPT permittivity and Born charges with their ground state (6 atoms, 120 k-points, 800-point k-mesh for the density and further k-points of its own for the field's response): 1.8 min on 16 vCPUs (AMD EPYC).", "Our DFT code, RPA@r²SCAN dielectric matrix at one q-point with its ground state (6 atoms, 3 k-points, 825 empty bands, 150 eV screening cutoff): 14 s on 16 vCPUs (AMD EPYC).", "Our DFT code, DD-RSH-CAM single point (6 atoms, 81 k-points): 60 s on 16 vCPUs (AMD EPYC).", "Our DFT code, DD-RSH-CAM's screened stand-in single point with band energies (6 atoms, 81 k-points, bands at 7 k-points): 2.0 min on 16 vCPUs (AMD EPYC).", "Our DFT code, r²SCAN single point, 2 runs (6 atoms): 7 s (60 k-points) and 14 s (240 k-points) on 4 vCPUs (AMD EPYC).", "Our DFT code, r²SCAN single point with band energies, 5 runs (6 atoms): from 6 s (60 k-points, bands at 15 k-points) to 15 s (60 k-points, bands at 103 k-points) on 4 vCPUs (AMD EPYC), summing to 53 s.", "Our DFT code, HSE06 single point with band energies (6 atoms, 81 k-points, bands at 7 k-points): 2.0 min on 16 vCPUs (AMD EPYC).", "Our DFT code, r²SCAN DFPT Γ-point phonons, permittivity and Born charges with their ground state (6 atoms, 120 k-points, 800-point k-mesh for the density and further k-points of its own for the field's response): 2.3 min on 16 vCPUs (AMD EPYC).", "pydefect, finite-size charge corrections, 11 runs: 2 to 3 s each on 4 vCPUs, summing to 27 s.", "Its runs, timed or not, include those on the perfect crystal, and the semilocal search for the defect's structures."]}}